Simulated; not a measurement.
{"formula": "Ca2IrAl3", "space_group": "R-3m", "property": "relaxed structure and formation energy", "method": {"name": "r²SCAN", "program": "dft", "known_error": "On alloys and other crystals with few anions or none in our tests, it missed measured formation enthalpies by 0.05 eV per atom and volumes by 1.5% on average. Its competing phases and elements may have used any of our builds. Put on one zero, their energies agreed within 0.13 meV per atom in nine of ten, but about one magnetic run in fifty ended in another state."}, "notes": ["A learned potential took the relaxation's first steps, and DFT finished it. No distortion of lower symmetry was looked for, except any that an order of spins or orbitals brings, so the crystal may be unstable against one.", "The values with spin–orbit coupling rest on a further run, with no atom moved. All the others leave it out.", "The hull is built from a list of measured and predicted phases of these elements, in the same method. Most of those were relaxed by a learned potential and then loosely by DFT, which in a few left the potential's cell as it was.", "In our tests the cohesive energies of 22 transition metals missed by 0.4 eV per atom on average, and a compound carries its elements' errors in proportion.", "The states at the Fermi level are averaged over about 0.1 eV.", "The formation energy is relative to fcc Ca, fcc Ir and fcc Al."], "structure": {"cell": {"a": 5.502, "c": 13.283}, "sites": [["Ca", "6c", 0, 0, 0.3722], ["Ir", "3a", 0, 0, 0], ["Al", "9d", 0.5, 0, 0.5]], "relaxed_in": "r²SCAN", "before_relaxation": {"source": "a calculated one from the Alexandria database", "space_group": "R-3m", "cell": {"a": 5.532, "c": 13.327}, "sites": [["Ca", "6c", 0, 0, 0.3723], ["Ir", "3a", 0, 0, 0], ["Al", "9d", 0.5, 0, 0.5]]}}, "values": {"formation_energy_eV_per_atom": -0.554, "energy_above_hull_meV_per_atom": 94, "cohesive_energy_eV_per_atom": 4.23, "band_gap_eV": 0.0, "states_at_fermi_level_per_eV_per_atom": 0.45, "unenhanced_sommerfeld_coefficient_mJ_per_K2_per_mol_of_atoms": 1.07, "density_g_per_cm3": 5.05, "volume_Å3_per_atom": 19.35, "magnetic_order": "none", "formation_energy_with_spin_orbit_eV_per_atom": -0.549, "band_gap_with_spin_orbit_eV": 0.0, "states_at_fermi_level_with_spin_orbit_per_eV_per_atom": 0.44, "dimensions_of_bonding": 3, "is_polar": false, "nearest_neighbours_Å": {"Ir–Al": 2.72, "Ca–Al": 3.16}, "neighbours": {"Ca": "9 Al (3 at 3.16 and 6 at 3.23 Å), 3 Ir at 3.22 Å and 4 Ca (3 at 3.34 and 1 at 3.40 Å)", "Ir": "6 Al at 2.72 Å and 6 Ca at 3.22 Å [icosahedron]", "Al": "2 Ir at 2.72 Å, 4 Al at 2.75 Å and 6 Ca (2 at 3.16 and 4 at 3.23 Å) [icosahedron]"}, "lowest_mixture_of_other_formulas": [{"formula": "Ca6Ir7Al16", "space_group": "Fm-3m", "share_of_atoms": 0.691, "formation_energy_eV_per_atom": -0.821, "structure_is_by_analogy": true}, {"formula": "Ca8Al3", "space_group": "P-1", "share_of_atoms": 0.187, "formation_energy_eV_per_atom": -0.185, "structure_is_from": "the Materials Project"}, {"formula": "Ca4Al5", "space_group": "P6_3/mmc", "share_of_atoms": 0.122, "formation_energy_eV_per_atom": -0.315, "structure_is_by_analogy": true}], "energy_above_that_mixture_meV_per_atom": 86}, "notes_on_the_results": {"notes": ["The crystal lies 94 meV per atom above another structure of this formula, one from OQMD in space group P6_3/mmc. That structure has a formation energy of −0.649 eV per atom and 19.5 Å³ per atom, and is listed with 12 atoms in its primitive cell. On its own mesh of k-points, that structure's gap is zero in r²SCAN.", "No lower state came from starting with parallel or opposed spins."]}, "run_times": {"relaxation_and_ground_state": ["The learned potential PET-MAD, first guess at the structure, which DFT may not use (6 atoms): 9 s on 4 vCPUs (AMD EPYC).", "r²SCAN single point, 8 runs: from 4 s (6 atoms, 400 k-points, light settings) to 25 s (12 atoms, 200 k-points, spin-polarised, light settings) on 4 vCPUs (Intel Xeon), summing to 83 s.", "r²SCAN single point, 2 runs (12 atoms, spin-polarised, light settings): 14 s (216 k-points) and 16 s (200 k-points) on 16 vCPUs (Intel Xeon).", "r²SCAN relaxation (6 atoms, 7×7×7 k-mesh, 4 steps): 9 s on 4 vCPUs (Intel Xeon).", "r²SCAN single point with band energies (6 atoms, 7×7×7 k-mesh, bands at 189 k-points): 19 s on 4 vCPUs (Intel Xeon).", "r²SCAN single point with density of states (6 atoms, 243 k-points, 1,944-point k-mesh for the density of states): 26 s on 4 vCPUs (Intel Xeon).", "r²SCAN+SOC single point with density of states (6 atoms, 243 k-points, 1,944-point k-mesh for the density of states): 20 s on 16 vCPUs (Intel Xeon).", "Together these used 23 vCPU-minutes."]}}